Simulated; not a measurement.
{"formula": "InN", "space_group": "P6_3mc", "property": "the optical frequencies, with the atoms that move in each", "method": {"name": "lattice dynamics at Γ, starting from the crystal as relaxed in vdW-DF3-opt2", "program": "VASP 6.6.1", "run_in": "vdW-DF3-opt2", "as_run": ["VASP calculated the vibrations at Γ from displacements in vdW-DF3-opt2, for the relaxed crystal."], "in_general": "The harmonic frequencies at the zone centre of the primitive cell are calculated in the ground state's own method and magnetic order, for a metal or an insulator. They leave out the longitudinal shift, anharmonicity and the rest of the zone, so they can't show that a crystal is stable. Against 15 or more crystals' measurements, r²SCAN's and HSE06's highest frequency was typically 2 or 3% off, more if soft. Our DFT code gives the force constants, or VASP the forces on displaced atoms, from which our own scripts take them. The scripts impose the crystal's symmetry and the acoustic sum rule, and find the modes."}, "notes": ["VASP calculated the vibrations at Γ from displacements in vdW-DF3-opt2, for the relaxed crystal."], "structure": {"cell": {"a": 3.554, "c": 5.752}, "sites": [["In", "2b", "1/3", "2/3", 0], ["N", "2b", "1/3", "2/3", 0.3784]], "relaxed_in": "vdW-DF3-opt2", "starting_structure": "a measured one from the Crystallography Open Database"}, "values": {"lowest_optical_vibration_at_Γ_in_cm⁻¹": 82, "highest_vibration_at_Γ_without_the_longitudinal_shift_in_cm⁻¹": 552}, "notes_on_the_results": {"notes": ["Optical vibrations at Γ in cm⁻¹, each with the element that has the largest share of its kinetic energy: 82 (×2, 92% In), 218 (99% In), 433 (89% N), 457 (×2, 89% N), 470 (×2, 92% N), 552 (99% N).", "Each element's frequency in cm⁻¹, if one of its atoms moved in every primitive cell, all in step, with the other atoms held, as a root mean square over sites and directions: In 165 and N 456. That leaves out the forces between an atom and its own copies, the nearest 3.6 Å away, so an atom that moved alone could be far faster. The root mean square of all the frequencies at Γ, with the three acoustic ones as zero, is 343 cm⁻¹."]}, "run_times": {"this_calculation": ["VASP, vdW-DF3-opt2 forces in one displaced cell for Γ phonons, 4 runs (4 atoms, 4,332 k-points): 3.7 to 7.5 min each on 16 vCPUs (AMD EPYC), summing to 23 min."]}}